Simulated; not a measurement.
{"formula": "Hf3GeCN", "space_group": "P-3m1", "property": "plasma frequency and Fermi velocity", "method": {"name": "r²SCAN", "program": "The DFT code and BoltzTraP2 26.3.1", "known_error": "In our tests on 28 metals, its plasma frequencies missed the measured ones by 13% in the median and were mostly too high, most of all in the magnets Fe and FeSn, at 1.7 and 2.6 times the measured."}, "notes": ["BoltzTraP2 interpolated the bands from 355 irreducible k-points. The sums over the Fermi surface are at 300 K, without spin–orbit coupling. The plasma frequency is Drude's, unscreened. All electrons are taken to have one mean free path λ, which isn't calculated. Correlations that make electrons heavier are left out."], "structure": {"cell": {"a": 3.249, "c": 18.789}, "sites": [["Hf", "1a", 0, 0, 0], ["Hf", "1b", 0, 0, 0.5], ["Hf", "2d", "1/3", "2/3", 0.1369], ["Hf", "2d", "1/3", "2/3", 0.3624], ["Ge", "2c", 0, 0, 0.2487], ["C", "2d", "1/3", "2/3", 0.5735], ["N", "2d", "1/3", "2/3", 0.9321]], "relaxed_in": "r²SCAN", "starting_structure": "a calculated one from the Open Quantum Materials Database"}, "values": {"plasma_frequency_eV": 4.08, "rms_fermi_velocity_1e5_m_per_s": 5.8, "resistivity_times_mean_free_path_1e-16_ohm_m2": 18.9, "lowest_plasma_frequency_eV": 3.68, "highest_plasma_frequency_eV": 4.26, "resistivity_times_mean_free_path_along_best_axis_1e-16_ohm_m2": 17.6, "resistivity_times_mean_free_path_along_worst_axis_1e-16_ohm_m2": 22.2}, "ground_state": {"method": "r²SCAN", "program": "dft", "energy_above_hull_meV_per_atom": 88, "magnetic_order": "none"}, "notes_on_the_results": {"notes": ["The plasma frequency is 4.26 eV in the ab plane and 3.68 along c, with a root mean square of 4.08. On their own k-mesh, these sums have 0.27 states per eV and atom at the Fermi level.", "The resistivity times λ is 17.6 × 10⁻¹⁶ Ω m² in the ab plane and 22.2 along c, with a harmonic mean of 18.9."]}, "run_times": {"this_property": ["r²SCAN single point with band energies (12 atoms, 288 k-points, bands at 54 k-points): 25 s on 4 vCPUs (AMD EPYC).", "r²SCAN single point with band energies, 4 runs (12 atoms, 288 k-points): from 14 s (bands at 165 k-points) to 24 s (bands at 320 k-points) on 16 vCPUs (AMD EPYC), summing to 73 s.", "BoltzTraP2, band interpolation and Boltzmann transport, 3 runs (12 atoms, 8 bands): from 6 s (54 irreducible k-points) to 8 s (355 irreducible k-points) on 4 vCPUs (AMD EPYC), summing to 22 s.", "Together these used 23 vCPU-minutes."]}}